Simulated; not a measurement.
{"formula": "Ca2NiCoN2", "space_group": "Pmmm", "property": "refractive index and optical absorption", "method": {"name": "r²SCAN by independent particles, moved to HSE06's gap, without excitons, local fields, phonons or spin–orbit coupling", "program": "dft", "known_error": "We have no test on magnets, and in our tests on 54 other crystals with direct gaps over 1.2 eV, it missed the refractive index measured below the gap by 3% on average."}, "notes": ["HSE06 can open a false gap in a magnetic chalcogenide, pnictide or intermetallic compound of V, Cr, Fe, Co or Ni that is really a metal, or make a real gap far too wide: in one of our tests three times the measured one.", "The onsets share the error of HSE06's gap. In our tests on 44 magnetic insulators of 3d metals, HSE06 missed the measured gap, mostly an edge of absorption, by 0.7 eV on average, and was usually too wide.", "The remaining notes are on the crystal's structure and ground state.", "r²SCAN can choose the wrong magnetic order, or give one to a crystal that really has none."], "caution": "Some of these results are doubtful; see the notes after them.", "structure": {"cell": {"a": 3.55, "b": 3.547, "c": 7.036}, "sites": [["Ca", "2q", 0, 0, 0.2486], ["Ni", "1f", 0.5, 0.5, 0], ["Co", "1h", 0.5, 0.5, 0.5], ["N", "1b", 0.5, 0, 0], ["N", "1g", 0, 0.5, 0.5]], "relaxed_in": "r²SCAN", "starting_structure": "a calculated one from the Open Quantum Materials Database"}, "values": {"refractive_index_at_long_wavelengths": 4.71, "electronic_permittivity": 22.1, "refractive_index_at_589_nm": 2.24, "refractive_index_at_589_nm_by_polarisation": {"along a": 3.99, "along b": 1.07, "along c": 2.64}, "birefringence_at_long_wavelengths": 2.816, "birefringence_at_589_nm": 2.916, "abbe_number": null, "onset_of_direct_absorption_at_1_per_μm_eV": 0.82, "onset_above_band_gap_eV": 0.04, "onset_of_direct_absorption_at_10_per_μm_eV": 1.05, "direct_absorption_at_589_nm_per_μm": 36, "efficiency_of_an_ideal_solar_cell_0.5_μm_thick_by_direct_absorption_percent": 24.3}, "ground_state": {"method": "r²SCAN", "program": "dft", "energy_above_hull_meV_per_atom": 0, "magnetic_order": "antiferromagnetic"}, "notes_on_the_results": {"notes": ["Every transition is moved up by 0.60 eV, which makes the least direct gap 0.82 eV, as in HSE06. The band gap in HSE06 is 0.78 eV, and without phonons nothing is absorbed between the two.", "The transition across r²SCAN's least direct gap is weak: its Kane energy 2|p|²/m is 0.23 eV, as a mean over polarisations (0.00 along a, 0.00 along b and 0.68 along c). The first transition at that point whose mean Kane energy is 1 eV or more lies 2.84 eV higher.", "Some polarisation reaches 1 per μm at 0.82 eV, and at 1.06 eV all of them do, a spread of 0.24 eV. By axis, it is first reached at 1.06 eV along a, 0.90 eV along b and 0.82 eV along c.", "Up to 8 eV, the mean ε₂, smoothed, has peaks of 58 at 1.2 eV, 11 at 2.8 eV and 4.6 at 6.0 eV.", "Light of 589 nm lies above the direct gap, so the index there is the real part of a complex one, which we haven't tested and which can change fast with the wavelength. The mean index rises by 0.8602 from 656 to 486 nm, for an Abbe number of 1.4, which doesn't count, since the crystal absorbs at or near those wavelengths.", "Sunlight (AM1.5G) offers 56.0 mA/cm² above the band gap of 0.78 eV, of which a film 500 nm thick on a mirror, with no reflection at its front, absorbs 53.4. With only the radiative loss of a perfect absorber with that gap, a film's efficiency would be 24.3%. That is as uncertain as the absorption near the edge.", "The shift exceeds the gap that it corrects, so the strength of the absorption near the edge is uncertain. Where that absorption is strong, the index is uncertain too, even at long wavelengths. In a magnet one shift for all transitions is crude, and those within an ion's own shell, which colour many such crystals, are missing. Its magnetic order, with its orbitals, has less symmetry than the given structure, and so adds to any difference between polarisations. Domains, or warmth, would average that part out.", "The remaining notes are on the crystal's structure and ground state.", "In its magnetic order, a distortion shifts atoms by up to 0.01 Å, which is averaged out in the structure that is given.", "Calculated moments can open a gap as narrow as this crystal's in one that is really a metal, as r²SCAN's do in TaSe₂, though a real gap may also be wider."]}, "run_times": {"this_property": ["HSE06 single point with band energies, 2 runs (24 atoms, 3×3×3 k-mesh, spin-polarised): 62 s (bands at 13 k-points) and 71 s (bands at 5 k-points) on 16 vCPUs (AMD EPYC).", "PBEsol+U single point, 2 runs (24 atoms, 6 k-points, spin-polarised): 12 to 13 s each on 4 vCPUs (AMD EPYC).", "PBEsol+U search for the lowest filling of the orbitals (24 atoms, 6 k-points, spin-polarised, light settings): 2.4 min on 4 vCPUs (AMD EPYC).", "HSE06 single point with band energies (24 atoms, 3×3×3 k-mesh, bands at 13 k-points, spin-polarised): 13 min on 16 vCPUs (AMD EPYC).", "r²SCAN single point with independent-particle optics, 2 runs (24 atoms, 192 k-points, spin-polarised): 56 s (1 k-point for the optics, 108 empty bands) and 69 min (155 empty bands) on 16 vCPUs.", "Together these used 23 vCPU-hours."]}}